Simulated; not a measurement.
{"formula": "Na3Ce2TiS6", "space_group": "C2/m", "property": "effective masses", "method": {"name": "r²SCAN without spin–orbit coupling or phonons, as the bare bands' conductivity masses, averaged over each edge's carriers at 300 K", "program": "The DFT code and BoltzTraP2 26.3.1"}, "notes": ["A carrier's mass is the harmonic mean over directions.", "The distance to the next band is the least at one k-point, among the states within 0.1 eV of the edge.", "The moments are held in their order, which a real crystal may have lost at 300 K. Another order, even of nearly the same energy, can halve or double a heavy mass.", "Values are capped at 50 mₑ. A heavier mass is only rough, and the interpolation's noise can make it far too light.", "The remaining notes are on the crystal's structure and ground state.", "r²SCAN leaves the 4f electron of trivalent Ce at the Fermi level, which can make an insulator a metal. A partly filled 4f shell has several states in r²SCAN, and a calculation can end in one that is up to 0.1 eV per atom above the lowest.", "Beside the open 4f shell of trivalent Ce, Eu or Yb, the gap in r²SCAN usually opens at the 4f levels, and was 4 to 8 times too narrow in our tests on five oxides.", "r²SCAN can choose the wrong magnetic order, or give one to a crystal that really has none."], "caution": "Some of these results are doubtful; see the notes after them.", "values": {"electron_mass_mₑ": 3.8, "electron_masses_by_direction_mₑ": {"at 12° from a": 2.7, "at 12° from the normal to the ab plane": 4.0, "along b": 5.8}, "electron_density_of_states_mass_mₑ": 4.7, "effective_density_of_conduction_states_at_300_K_per_cm3": 2.5e+20, "distance_to_the_next_conduction_band_of_its_spin_eV": 0.03, "hole_mass_mₑ": "over 50", "hole_masses_by_direction_mₑ": {"along b": "over 50", "at 14° from the normal to the ab plane": "over 50", "at 14° from a": "over 50"}, "hole_density_of_states_mass_mₑ": 27, "effective_density_of_valence_states_at_300_K_per_cm3": 3.5e+21, "distance_to_the_next_valence_band_of_its_spin_eV": 0.02}, "structure": {"cell": {"a": 6.944, "b": 11.959, "c": 6.998, "beta": 108.99}, "sites": [["Na", "2a", 0, 0, 0], ["Na", "4g", 0, 0.3339, 0], ["Ce", "4h", 0, 0.169, 0.5], ["Ti", "2d", 0, 0.5, 0.5], ["S", "4i", 0.2733, 0, 0.7183], ["S", "8j", 0.2324, 0.3465, 0.7301]], "relaxed_in": "r²SCAN", "starting_structure": "a calculated one from the Alexandria database"}, "ground_state": {"method": "r²SCAN", "program": "dft", "energy_above_hull_meV_per_atom": 50, "magnetic_order": "antiferromagnetic"}, "notes_on_the_results": {"notes": ["Holes: 360 mₑ along b, 400 at 14° from the normal to the ab plane and 710 at 14° from a, with a harmonic mean of 440. Their density-of-states mass, with all bands and valleys, is 26.9 mₑ. At the edge's own wavevector, the next band of its spin lies 0.04 eV lower. Among the states within 0.1 eV of the edge, that vertical distance falls to about 0.02 eV.", "The gap of these bands, 0.25 eV, is well under HSE06's, 2.24, but HSE06 can overstate the gaps of such compounds, so either may be the nearer.", "The real crystal may be a metal, without these band edges.", "The conduction band may be cerium's 4f, which r²SCAN misplaces.", "The magnetic cell is twice as large as the crystal's primitive cell. That folds the bands, so the next band can be the same one, brought from another wavevector."], "on_the_method": {"known_error": "We have no test on magnets or on bands as narrow as its electrons' and holes', whose masses depend strongly on the functional, and whose real carriers often hop as small polarons."}}, "run_times": {"this_property": ["r²SCAN single point with band energies, 6 runs (24 atoms, 180 k-points, spin-polarised): from 4.0 min (bands at 17 k-points) to 7.0 min (bands at 320 k-points) on 16 vCPUs (Intel Xeon), summing to 32 min.", "BoltzTraP2, band interpolation and Boltzmann transport (24 atoms, 12 bands, 160 irreducible k-points): 4 s on 4 vCPUs (Intel Xeon).", "Together these used 8.6 vCPU-hours."]}}